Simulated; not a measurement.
{"formula": "AuAsO4", "space_group": "C2/c", "property": "point defect", "of": {"defect": "Si on As's site"}, "method": {"name": "HSE06 supercell at one k-point, with the atoms held where r²SCAN left them after a search in PBEsol, and corrected for its size", "program": "VASP 6.6.1, with our DFT code for the band gap and the permittivities, and pydefect 0.10.1 for the correction", "known_error": "Only two deep acceptors' levels were checked, which were 0.06 and 0.13 eV deeper than measured."}, "notes": ["Charges from +1 to −1 were calculated, in a supercell of 48 atoms whose images lie 9.8 Å apart. There, at one mean-value k-point, away from Γ, VASP relaxed seven defect structures with PBEsol, and then, with r²SCAN, the best at each charge that the defect held. A relaxation stops, often at its first step in the second functional, once it is predicted to gain under 4 meV more in the first or 8 meV in the second, and that gain is counted. One that runs out of steps may have up to 50 meV left. The size correction (after Kumagai and Oba) uses a static permittivity of 5.1 to 6.9 by axis.", "Each charge's spin was chosen in PBEsol, at a k-point that splits degenerate levels, so a higher one may be the true one. Only the nearest neighbours are listed, so longer bonds may be left out.", "The remaining notes are on the crystal's structure and ground state.", "In our tests on compounds of Rh, Ir, Pd, Pt or Au with oxygen or a halogen, the gap in r²SCAN was typically 30 to 50% narrower than HSE06's, which may itself be too wide."], "caution": "Some of these results are doubtful; see the notes after them.", "values": {"host_band_gap_eV": 3.72, "stable_charges": [0, -1], "further_charges_may_be_stable": true, "transition_levels": [{"charges": "0/-1", "above_valence_band_eV": 1.2, "below_conduction_band_eV": 2.52}]}, "structure": {"cell": {"a": 8.031, "b": 5.879, "c": 7.849, "beta": 96.33}, "sites": [["Au", "4c", 0.25, 0.25, 0], ["As", "4e", 0, 0.0658, 0.25], ["O", "8f", 0.0212, 0.2291, 0.0743], ["O", "8f", 0.1808, 0.0861, 0.7826]], "relaxed_in": "r²SCAN", "starting_structure": "a calculated one from the Materials Project"}, "ground_state": {"method": "r²SCAN", "program": "our DFT code", "energy_above_hull_meV_per_atom": 0, "magnetic_order": "none"}, "notes_on_the_results": {"notes": ["VASP then ran HSE06 on four of the defect's structures and on the perfect cell, with the atoms held. Those are the states that were stable in r²SCAN or might become so, and the hybrid hasn't tested any other charge. The valence-band top is the perfect cell's highest level, moved by r²SCAN's step from its k-point to the true top, and the gap of 3.7 eV is HSE06's by our DFT code. These values leave out spin–orbit coupling, which widens the ground state's gap by 0.02 eV.", "A charge of +1 isn't counted, since its last carriers may belong to the host, and stay near the defect only in so small a cell. But it may be a real state of the defect.", "As the Fermi level rises through the gap, the defect's charge seems to go from +1 to 0, then −1. (+1/0) isn't settled, and came out 0.07 eV above the valence-band top and 3.64 eV below the conduction-band bottom. (0/−1) lies 1.20 eV above the valence-band top and 2.52 eV below the conduction-band bottom.", "Counting from the valence-band top, the study from r²SCAN's energies, in the same gap, has (0/−1) at 1.58 eV.", "At a charge of −1, it has 4 O at 1.64 Å, where As had 4 O at 1.70 Å. At a charge of 0, with one unpaired electron and 64% of the atoms' spin on two O, it has 4 O at 1.61 to 1.66 Å, where As had 4 O at 1.70 Å. At a charge of +1, with two unpaired electrons and 66% of the atoms' spin on four O, it has 4 O at 1.63 Å, where As had 4 O at 1.70 Å.", "HSE06 often makes so wide a gap too narrow, by a few tenths of an eV or, in the widest, by over 2 eV, so levels may lie further from one edge or both than is given, and one just inside the true gap may be missed."]}, "run_times": {"this_property": ["Our DFT code, r²SCAN single point (12 atoms, 48 k-points): 9 s on 4 vCPUs (AMD EPYC).", "Our DFT code, HSE06 single point with band energies (12 atoms, 48 k-points, bands at 3 k-points): 54 s on 16 vCPUs (AMD EPYC).", "Our DFT code, r²SCAN single point with band energies (12 atoms, 108 k-points, bands at 4 k-points): 12 s on 4 vCPUs (AMD EPYC).", "Our DFT code, r²SCAN DFPT Γ-point phonons, permittivity and Born charges with their ground state (12 atoms, 96 k-points, further k-points of its own for the field's response): 31 s on 16 vCPUs (AMD EPYC).", "pydefect, finite-size charge corrections, 14 runs: 2 to 4 s each on 4 vCPUs, summing to 37 s.", "Its runs, timed or not, include those on the perfect crystal, and the semilocal search for the defect's structures."]}}